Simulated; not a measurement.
{"formula": "FePt3Cu2", "space_group": "Cmmm", "property": "magnetic moments under pressure", "method": {"name": "r²SCAN, from cells of slightly less and more volume with the shape and atoms relaxed, at 0 K", "program": "dft", "known_error": "In our tests of r²SCAN on three strongly magnetic metals, the net moment's fall with pressure was within 12% of the measured one in two of them, but three times too small in YFe₂, and in 29 crystals whose d ln m/d ln V was 1 or more, another meta-GGA found no magnetic order in half, and typically differed by a factor of two in the rest."}, "notes": ["The values leave out spin–orbit coupling.", "The remaining notes are on the crystal's structure and ground state.", "r²SCAN puts the magnetic metals Cr, Fe and Co too low in energy beside many of their compounds, so one that has been made can seem unstable, most of all where that element is among its competing phases.", "r²SCAN can give a metal moments that are too large, or that the real one lacks, and can choose the wrong order."], "values": {"log_moment_slope_with_log_volume": 0.37, "hydrostatic_bulk_modulus_GPa": 214}, "structure": {"cell": {"a": 3.925, "b": 11.812, "c": 7.058}, "sites": [["Fe", "4i", 0, 0.1619, 0], ["Pt", "4k", 0, 0, 0.2523], ["Pt", "8n", 0, 0.3327, 0.2451], ["Cu", "2b", 0.5, 0, 0], ["Cu", "2c", 0.5, 0, 0.5], ["Cu", "4j", 0, 0.1685, 0.5]], "relaxed_in": "r²SCAN", "starting_structure": "a calculated one from the Alexandria database"}, "ground_state": {"method": "r²SCAN", "program": "dft", "energy_above_hull_meV_per_atom": 14, "magnetic_order": "antiferromagnetic"}, "notes_on_the_results": {"notes": ["With 2% less and more volume (steps of 0.02 in ln V), and the shape and atoms relaxed, in the same magnetic order, the pressure changes by +4.51 and −4.07 GPa, which is a bulk modulus of 214 GPa. Each 1% of volume changes a by 0.29%, b by 0.30% and c by 0.40%.", "The integral of the spin density's size, which is 0.71 μB per atom, changes by −0.76% when squeezed and by +0.73% when stretched, so d ln m/d ln V is 0.37."]}, "run_times": {"this_property": ["r²SCAN relaxation in a fixed cell, 6 runs (24 atoms, 270 k-points, spin-polarised): from 60 s (2 steps) to 1.7 min (3 steps) on 16 vCPUs (Intel Xeon), summing to 8.3 min."]}}